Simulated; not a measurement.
{"formula": "ZrGeO4", "space_group": "I4_1/a", "property": "the bulk modulus, at the volume where the RPA's energy is least", "method": {"name": "the RPA on the bulk modulus, starting from the crystal as relaxed in r²SCAN", "program": "VASP 6.6.1; our DFT code", "by_quantity": ["bulk modulus: RPA"], "in_general": "Exact exchange plus correlation in the random-phase approximation (RPA), on r²SCAN's orbitals, at five volumes, without vibrations. The ground state's own method gives the curve's shape. Against measurements listed by Goldzak et al. (2022) and Levämäki et al. (2014), it missed on average by 2% for seven simple insulators, 4% for ten nonmagnetic transition metals and 7% for five soft metals. r²SCAN missed by 3, 8 and 6%. VASP gives the exchange and correlation energies, or our DFT code for a soft metal, and in a check the other repeats them. Our own scripts choose the cells, combine and extrapolate the runs, and fit the curve.", "caveats": ["The error is judged from the energies' scatter and their changes with the settings, and from the error of the volume, on which a modulus depends steeply. It leaves out the RPA's own error."]}, "notes": ["VASP calculated the energy by the RPA, with exact exchange, on r²SCAN's orbitals, at 8.58, 9.48, 10.48, 11.58 and 12.80 Å³ per atom. The cell's shape changes as it does under a slight pressure in r²SCAN. At each volume, r²SCAN relaxed the atoms.", "The error is judged from the energies' scatter and their changes with the settings, and from the error of the volume, on which a modulus depends steeply. It leaves out the RPA's own error. The calculations went as far as 27 k-points."], "structure": {"origin_choice": 2, "cell": {"a": 4.872, "c": 10.595}, "sites": [["Zr", "4a", 0, 0.25, 0.125], ["Ge", "4b", 0, 0.25, 0.625], ["O", "16f", 0.172, 0.0166, 0.2935]], "relaxed_in": "r²SCAN", "starting_structure": "a measured one from the Crystallography Open Database"}, "values": {"bulk_modulus_by_the_RPA_in_GPa": 236}, "notes_on_the_results": {"notes": ["Bulk modulus by the RPA: 236 ± 12 GPa, at zero pressure and without vibrations. That is at 10.39 Å³ per atom, where its energy is least.", "From the same cells r²SCAN gives 225 GPa, at its own 10.48 Å³ per atom. The two methods' own moduli differ by no more than the error, so this doesn't settle which is the larger.", "At those volumes the RPA's energy lies 331, 72, 0, 80 and 261 meV per atom above the lowest of them, and r²SCAN's figures are 349, 81, 0, 66 and 232.", "r²SCAN's curve is scaled and tilted to fit the RPA's energies, which scatter about it by 1.3 meV per atom. The symmetry is kept, so nothing here tests whether the crystal is stable."], "on_the_method": {"uncertainty_of_the_calculation": {"bulk modulus": "12 GPa"}}}, "run_times": {"this_calculation": ["Our DFT code, r²SCAN relaxation in a fixed cell, 5 runs (12 atoms, 288 k-points): from 9 s (3 steps) to 33 s (4 steps) on 4 vCPUs, summing to 96 s.", "Our DFT code, r²SCAN relaxation in a fixed cell, 2 runs (12 atoms, 288 k-points, 5 steps): 7 to 16 s each on 16 vCPUs (AMD EPYC)."]}}